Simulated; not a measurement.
{"property": "core-level binding energies and their shifts (XPS)", "surface": "bare NiSi(010), in the setting Pnma, whose b is the shortest axis", "species": "SiH3Cl (chlorosilane), adsorbed whole. Its Cl is bonded to 1 Ni of the surface; its Si is bonded to 1 Si of the surface; 1 of its H is bonded to 1 Ni of the surface; 1 of its H is bonded to 1 Si of the surface.", "structure_from": "r²SCAN+rVV10 in our DFT code relaxed it, after a search with a learned potential. It's the lowest structure found in which the adsorbate stays whole, but the search also met a lower product of a reaction. In that functional it lies at -1.23 eV from the clean slab and the free adsorbate.", "series": ["Core levels after adsorption of the chlorosilanes on bare NiSi(010), in the setting Pnma, whose b is the shortest axis, changing the number of Cl", "Core levels after adsorption of SiH3Cl on bare silicides and aluminides, changing the compound"], "slab": "The slab was cut from the bulk crystal, with 5 atomic layers. The lowest 2 are held at the bulk's places. Here its cell has 40 Ni, 41 Si, 3 H and Cl in all, on 1.13 nm², which makes 0.89 of the added species per nm². This five-layer slab takes a (1×2) distortion of up to 0.5 Å, which is calculated and not a measured one, and an adsorbate can change it. The clean face is metastable, as a rearranged form of a slab of 80 atoms lies about 0.1 eV lower in r²SCAN+rVV10.", "definition": "A binding energy is the energy that takes one electron out of that atom's core shell, with the other electrons relaxed and the nuclei held, as in the main line of an X-ray photoelectron spectrum (XPS). It counts from the Fermi level. For a shift from a gas, the clean face's work function is added. A shift is this line less the other, so that a positive one is a higher binding energy. Its initial-state part is the change in the depth of the shell's Kohn–Sham level without a hole, and its final-state part is the rest, which is negative where the hole is better screened. Satellites, multiplets and vibrations are left out.", "method": "Plane-wave PAW DFT in VASP 6.6.1, in r²SCAN, RPBE and PBEsol, all on that one structure, with a cutoff of 450 eV, real-space projectors, Gaussian smearing of 0.15 eV, a shifted 3×3 mesh, and the Coulomb kernel cut off across the vacuum. The PAW files are Ni, Si_GW, H and Cl_GW. Each energy is the difference of two self-consistent total energies, with and without the hole (ΔSCF). The hole is spherical and has no spin, and the rest of the core is frozen. The runs have no spin. The electron goes to the Fermi level. Our own classical correction, for a charge and its mirror image with the calculated dipole, takes out the repulsion of the hole's periodic images. Charges are Bader's, from critic2, and count the hole's own. They're only a rough guide to a shift, since a hole makes its atom's basin swell, and the border between two atoms of one element moves easily. So a species' gain of Bader electrons overstates what the hole draws from the slab, most of all where its atom is bonded to the surface. A bond here is a distance within about 0.4 Å of the sum of two covalent radii.", "scale": "The calculation gives only differences, so each functional is made to match one measured line of each element, which no shift depends on: Si 2p3/2 at 107.1 eV in SiH4 gas (our estimate from the 107.3 eV that Ozaki et al., 2016 give for Si 2p, which we take for the doublet's centre); Cl 2p3/2 at 207.39 eV in HCl gas (as given by Beach, 1985); Ni 2p3/2 at 852.8 eV from the Fermi level in NiAl (as given by Hsu et al., 1988).", "known_errors": "Our lab check was on faces of metals, clean and with atoms or small molecules. r²SCAN missed 19 measured shifts of the substrate's own top atoms by 0.07 eV on average, or 20% of their mean size (RPBE by 0.06 eV and PBEsol by 0.06 eV), and by 0.1 at most, and had the right sign in 15 of the 15 of 0.2 eV or more. It missed 34 binding energies by 0.20 eV on average, or 0.05% (RPBE by 0.26 eV and PBEsol by 0.27 eV), and by 0.7 at most. In a change of those from one species or surface to another it missed by 0.29 eV, or 23% of the changes' mean size. That met our own marks. It had no case like this one, with such a species on this sort of substrate, so these values' errors may be larger. The scale of Ni is set in a metallic crystal, and carries over to other materials less well. On such scales r²SCAN's binding energies of gases were off from measurements by -0.1 to +0.1 eV for Sn, -1.2 to -0.3 eV for Ti, -1.1 to -0.3 eV for Cr, +0.3 to +0.4 eV for Fe and +0.2 to +0.9 eV for Co (at most 0.3%), and no other element was tested. A distance between such a line and another element's has that error too, and shifts between like compounds should be surer. On the molecules by which we chose the PAW files, r²SCAN's shifts differed on average from those of all-electron PySCF, whose whole core relaxes, by 0.18 eV for Si (7%; 6 molecules; 0.11 eV in the final-state part alone), 0.09 eV for Cl (3%; 7 molecules; 0.03 eV in the final-state part alone) and 0.08 eV for Ni (8%; 3 molecules; 0.23 eV in the final-state part alone). In tests on Al, Cu or Ru, a line moved by 0.02 eV on average and 0.07 at most with the holes twice as far apart, at the same coverage (6 holes, in PBEsol); by 0.01 eV on average and 0.02 at most with a finer k-mesh (6 holes, in PBEsol); by 0.04 eV on average and 0.14 at most with a cutoff of 600 eV and exact projectors (6 holes, in r²SCAN). At the top of a tall species the holes' distance moved one by 0.11 eV. No thicker slab of a metal was tested. No shift of a surface species from a free molecule was checked against measurements, and such a one also has the error of the face's vacuum level. The lines are for this coverage, and include the field of the species in the other cells. In three PBEsol tests outside metals, a quarter of the coverage moved a line by 0.14 to 0.37 eV, or 14 to 27% of the species' change to the vacuum level. A line also depends on its structure: bonds 0.02 Å shorter moved one molecule's Hf 4f by 0.22 eV.", "doubts_on_the_structure": ["It counts as whole, but has 1 Si–Cl bond stretched by over 18%, and so has gone part of the way to a reaction."], "substrate": {"about": "Its own lines are of a hole in a supercell of 96 atoms of the bulk crystal, at the slab's calculated lattice. The scales' crystals have lattices of their own, so even a pure metal's line can differ a little from the one that sets its scale.", "binding_energy_eV": {"Ni 2p3/2": {"r²SCAN": 853.74, "RPBE": 853.68, "PBEsol": 853.66}, "Si 2p3/2": {"r²SCAN": 99.57, "RPBE": 99.68, "PBEsol": 99.77}}, "clean_face's_work_function_eV": {"r²SCAN": 4.72, "RPBE": 4.54, "PBEsol": 4.73}, "work_function_with_the_species_in_r²SCAN_eV": 4.86}, "lines": [{"line": "Si 2p3/2", "atom": "Si1", "which_is": "Si in SiH3Cl, bonded to 3 H and Cl, and to Si of the surface", "atoms_like_it_with_itself": 1, "bond_lengths_ang": {"H": [1.48, 1.64, 1.65], "Cl": [2.48], "surface Si": [2.34]}, "height_over_the_clean_face's_outermost_heavy_atom_ang": 1.8, "binding_energy_eV": {"r²SCAN": 100.16, "RPBE": 100.16, "PBEsol": 100.18}, "shifts": [{"from": "the substrate's own line", "eV": {"r²SCAN": 0.59, "RPBE": 0.48, "PBEsol": 0.41}, "initial-state_part_in_r²SCAN_eV": 0.34, "final-state_part_in_r²SCAN_eV": 0.25}, {"from": "free SiH3Cl's Si bonded to 3 H and Cl", "eV": {"r²SCAN": -3.17, "RPBE": -3.27, "PBEsol": -3.09}, "initial-state_part_in_r²SCAN_eV": 0.5, "final-state_part_in_r²SCAN_eV": -3.67}], "in_r²SCAN": {"bader_charge_without_and_with_the_hole_e": [1.68, 0.55], "species'_gain_of_bader_electrons_with_the_hole": 1.09, "correction_for_the_hole's_images_already_included_eV": 0.0}}, {"line": "Cl 2p3/2", "atom": "Cl2", "which_is": "Cl in SiH3Cl, bonded to Si, and to Ni of the surface", "atoms_like_it_with_itself": 1, "bond_lengths_ang": {"Si": [2.48], "surface Ni": [2.31]}, "height_over_the_clean_face's_outermost_heavy_atom_ang": 2.1, "binding_energy_eV": {"r²SCAN": 198.09, "RPBE": 198.14, "PBEsol": 198.19}, "shifts": [{"from": "free SiH3Cl's Cl bonded to Si", "eV": {"r²SCAN": -3.45, "RPBE": -3.54, "PBEsol": -3.36}, "initial-state_part_in_r²SCAN_eV": -0.23, "final-state_part_in_r²SCAN_eV": -3.22}], "in_r²SCAN": {"bader_charge_without_and_with_the_hole_e": [-0.64, -0.04], "species'_gain_of_bader_electrons_with_the_hole": 0.65, "correction_for_the_hole's_images_already_included_eV": -0.02}}, {"line": "Ni 2p3/2", "atom": "Ni3", "which_is": "surface Ni bonded to 4 Si, and to Cl of the species", "atoms_like_it_with_itself": 1, "bond_lengths_ang": {"Si": [2.26, 2.26, 2.29, 2.38], "species Cl": [2.31]}, "height_over_the_clean_face's_outermost_heavy_atom_ang": 0.2, "binding_energy_eV": {"r²SCAN": 852.92, "RPBE": 852.88, "PBEsol": 852.88}, "shifts": [{"from": "the substrate's own line", "eV": {"r²SCAN": -0.82, "RPBE": -0.8, "PBEsol": -0.79}, "initial-state_part_in_r²SCAN_eV": -0.77, "final-state_part_in_r²SCAN_eV": -0.05}], "in_r²SCAN": {"bader_charge_without_and_with_the_hole_e": [-0.29, 0.06], "correction_for_the_hole's_images_already_included_eV": 0.0}}, {"line": "Si 2p3/2", "atom": "Si4", "which_is": "surface Si bonded to 4 Ni and Si, and to Si of the species", "atoms_like_it_with_itself": 1, "bond_lengths_ang": {"Ni": [2.27, 2.38, 2.41, 2.42], "Si": [2.49], "species Si": [2.34]}, "height_over_the_clean_face's_outermost_heavy_atom_ang": 0.1, "binding_energy_eV": {"r²SCAN": 99.11, "RPBE": 99.22, "PBEsol": 99.35}, "shifts": [{"from": "the substrate's own line", "eV": {"r²SCAN": -0.46, "RPBE": -0.45, "PBEsol": -0.42}, "initial-state_part_in_r²SCAN_eV": -0.47, "final-state_part_in_r²SCAN_eV": 0.01}], "in_r²SCAN": {"bader_charge_without_and_with_the_hole_e": [0.35, -0.74], "correction_for_the_hole's_images_already_included_eV": 0.0}}, {"line": "Ni 2p3/2", "atom": "Ni5", "which_is": "surface Ni bonded to H and 4 Si", "atoms_like_it_with_itself": 1, "bond_lengths_ang": {"H": [1.8], "Si": [2.23, 2.27, 2.28, 2.38]}, "height_over_the_clean_face's_outermost_heavy_atom_ang": 0.1, "binding_energy_eV": {"r²SCAN": 852.92, "RPBE": 852.88, "PBEsol": 852.89}, "shifts": [{"from": "the substrate's own line", "eV": {"r²SCAN": -0.82, "RPBE": -0.8, "PBEsol": -0.78}, "initial-state_part_in_r²SCAN_eV": -0.79, "final-state_part_in_r²SCAN_eV": -0.03}], "in_r²SCAN": {"bader_charge_without_and_with_the_hole_e": [-0.38, 0.0], "correction_for_the_hole's_images_already_included_eV": 0.0}}, {"line": "Si 2p3/2", "atom": "Si6", "which_is": "surface Si bonded to H, 4 Ni and Si", "atoms_like_it_with_itself": 1, "bond_lengths_ang": {"H": [1.68], "Ni": [2.26, 2.32, 2.35, 2.37], "Si": [2.45]}, "height_over_the_clean_face's_outermost_heavy_atom_ang": -0.1, "binding_energy_eV": {"r²SCAN": 99.6, "RPBE": 99.68, "PBEsol": 99.77}, "shifts": [{"from": "the substrate's own line", "eV": {"r²SCAN": 0.03, "RPBE": 0.0, "PBEsol": 0.01}, "initial-state_part_in_r²SCAN_eV": 0.05, "final-state_part_in_r²SCAN_eV": -0.02}], "in_r²SCAN": {"bader_charge_without_and_with_the_hole_e": [0.67, -0.17], "correction_for_the_hole's_images_already_included_eV": 0.0}}], "agreement_of_the_functionals": {"shifts_whose_sign_they_agree_on": 6, "shifts_whose_sign_they_disagree_on": 0, "other_shifts_within_0.1_eV_of_zero_in_one_or_more": 1, "their_mean_span": "0.10 eV, or 7% of the shifts' mean size"}, "clean_face's_top_atoms'_binding_energies_in_r²SCAN_eV": ["Si bonded to 4 Ni and Si, 0.0 Å deep: 98.99", "Ni bonded to 4 Si, 0.0 Å deep: 852.90", "Si bonded to 5 Ni, 0.0 Å deep: 99.49", "Ni bonded to 5 Si, 0.1 Å deep: 852.82", "Ni bonded to 6 Si, 1.4 Å deep: 853.49", "Si bonded to 6 Ni and Si, 1.7 Å deep: 99.35", "Ni bonded to 6 Si, 2.0 Å deep: 853.55"], "structure": {"about": "In Å, with z along the outward normal. The atoms with lines are numbered, and the rest of the species and the slab's nearest atoms follow.", "cell_ang": [[10.179, 0.0, 0.0], [0.0, 11.095, 0.0], [0.0, 0.0, 20.0]], "atoms": ["Si1 0.00 0.00 0.00", "Cl2 -1.13 -2.18 0.31", "Ni3 -0.67 -3.33 -1.63", "Si4 -1.43 0.74 -1.70", "Ni5 1.80 2.10 -1.70", "Si6 1.06 -1.89 -1.88", "H 1.19 -1.07 -0.42", "H -0.11 0.22 1.46", "H 1.16 1.09 -0.36", "Si 3.60 0.80 -1.89", "Si 0.28 -4.31 -3.43", "Si 0.36 1.38 -3.30", "Ni -3.15 2.22 -1.80", "Si 2.83 3.17 -3.43", "Si -2.07 -2.50 -3.25", "Ni 1.95 -4.03 -1.95", "Ni -0.50 -0.83 -3.29", "Ni 2.02 -0.25 -3.30", "Ni -3.03 -0.28 -3.14", "Si -1.38 -5.59 -1.84", "Si 1.18 4.39 -1.82", "Ni -0.65 3.01 -1.92", "Si 2.98 -2.47 -3.28", "Ni -3.16 -4.10 -1.93", "Ni 4.50 2.93 -1.93", "Si -2.21 3.21 -3.52", "Si 1.08 -1.40 -5.05", "Si -1.47 0.29 -5.04", "Ni 1.94 1.80 -5.07", "Ni -0.61 -2.91 -5.08"]}, "run_times": ["the ground state of a slab in VASP, in PBEsol and then RPBE and then r²SCAN (85 atoms): 1,536 s on 16 vCPUs (AMD EPYC).", "a core hole of a slab in VASP, in PBEsol and then RPBE and then r²SCAN, 6 runs (85 atoms): 1,331 to 2,187 s each on 16 vCPUs (AMD EPYC)."]}